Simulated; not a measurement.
{"formula": "SrPtZn", "space_group": "P4/nmm", "property": "optical response and colour of a metal", "method": {"name": "r²SCAN", "program": "dft", "known_error": "In our tests on 21 metals, its reflectance near 633 nm missed the measured one by 4 percentage points in the median, but by 19 to 28 in copper, TiN and AuAl₂, and in an earlier test by 38 in VN."}, "notes": ["The spectrum is that of independent particles, without local fields or spin–orbit coupling. The free electrons' damping isn't calculated, but taken as 0.1 eV. The transitions between bands are smeared by 0.1 eV, and their lifetimes, which would smooth peaks and dips, are left out.", "A reflectance is a flat surface's at normal incidence, and the colour is that of its mirror reflection in daylight. They and ε are means over polarisations. The film is free-standing and has that mean ε, and the sunlight is AM1.5G. The sphere is far smaller than the wavelength, and a value for a range is a mean over photon energy. The dip is the lowest clear local minimum from 390 to 750 nm, and its place is only rough.", "The lowest plasmon is taken as the first energy at which ε₁ rises through zero with an ε₂ under 2, or under 5 if that zero is sharp. The strongest peak of energy loss can lie far higher."], "structure": {"origin_choice": 2, "cell": {"a": 4.365, "c": 7.19}, "sites": [["Sr", "2c", 0.25, 0.25, 0.3364], ["Pt", "2c", 0.25, 0.25, 0.8036], ["Zn", "2a", 0.75, 0.25, 0]], "relaxed_in": "r²SCAN", "starting_structure": "a calculated one from the Alexandria database"}, "values": {"unscreened_plasma_energy_of_free_electrons_eV": 3.34, "least_unscreened_plasma_energy_over_polarisations_eV": 1.89, "polarisation_of_plasmon_and_onset": "across c", "lowest_plasmon_eV": 6.51, "interband_onset_eV": null, "reflectance_percent": {"450 nm": 46, "550 nm": 61, "633 nm": 62, "650 nm": 61}, "permittivity_at_633_nm": {"ε1": -4.2, "ε2": 23}, "dip_in_reflectance": {"wavelength_nm": 480, "reflectance_percent": 41}, "interband_ε2": {"0.5 eV": 47, "0.75 eV": 35, "1 eV": 23, "1.25 eV": 19, "1.5 eV": 22, "2 eV": 22, "3 eV": 12, "5 eV": 3.8}, "plasmonic_quality_−ε1/ε2_at_633_nm": 0.18, "colour_CIELAB": {"L*": 81, "a*": 1, "b*": 13, "C*": 13}, "sunlight_absorbed_by_an_opaque_piece_percent": 44, "daylight_through_a_10_nm_film_percent": 30, "width_of_hyperbolic_range_eV": 0.0, "absorption_of_a_small_sphere_in_water_um2_per_um3": {"400 to 700 nm": 19, "700 to 1350 nm": 4.9}, "mean_interband_ε2_from_800_to_2500_nm": 28}, "ground_state": {"method": "r²SCAN", "program": "dft", "energy_above_hull_meV_per_atom": 26, "magnetic_order": "none"}, "notes_on_the_results": {"notes": ["The free electrons' plasma energy is 3.34 eV (3.9 across c and 1.9 along c). The plasmon is given for light polarised across c, where the crystal conducts best. That polarisation's ε₁ first rises through zero at 1.37 eV, but with an ε₂ of 23 that is too damped to count as a plasmon. The lowest zero that is sharp, or has little loss, is the plasmon at 6.51 eV. By axis, the lowest plasmons are: 6.51 eV (a zero at 1.37 eV is too damped) across c and 6.90 eV (a zero at 0.30 eV is too damped) along c.", "Up to 8 eV, the mean ε₂ of the transitions between bands has local peaks of 48 at 0.5 eV, 25 at 1.7 eV and 13 at 2.9 eV. For light polarised across c, the ε₂ of the transitions between bands is already over 1 at 0.3 eV, the lowest energy that is looked at, so no onset is given. A clear window, in which it stays under 1 just above the plasmon, is looked for only where the plasmon lies under 5 eV.", "At 633 nm, by axis, ε is −9.0 + 19i across c and 5.4 + 31i along c. Depending on the polarisation, it reflects 64% across c and 58% along c, a contrast of 5 points by the unrounded values.", "Between 0.5 and 5 eV, a small sphere of it in water absorbs with its most prominent peak at 2.45 eV, where its cross-section for each volume is 29 μm² per μm³ and ε is −3.0 + 8.0i for the polarisation that absorbs most. By 5 eV that cross-section has risen further, to 135. The sphere's plasmon needs ε₁ near −3.5 and a small ε₂.", "From 0.31 eV to 1.36 eV, ε₁ is negative for one polarisation and positive for another, and that is the widest of several such stretches. But to count as hyperbolic it has to be larger in size than ε₂ in both, and no such range is 0.05 eV wide. Within that stretch it comes nearest at 0.35 eV, where ε is −47 + 86i across c and 9.5 + 15i along c.", "The remaining notes are on the crystal's structure and ground state.", "The crystal lies 26 meV per atom above another structure of this formula, one from Alexandria in space group P6_3/mmc."]}, "run_times": {"this_property": ["r²SCAN single point with independent-particle optics (6 atoms, 400 k-points, 100-point k-mesh for the optics, 100 bands, k·p interpolation between the k-points): 52 s on 4 vCPUs (Intel Xeon)."]}}